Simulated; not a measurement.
{"film": "amorphous In–Ga–Zn oxide (In:Ga:Zn = 4:1:1)", "defect": "an oxygen vacancy", "method": "Plane-wave PAW DFT in VASP 6.6.1, with the potentials In_d, Ga_d_GW, Zn, O and H, at 450 eV, in a periodic amorphous cell of about 72 metal atoms, made self-consistent at the one k-point (¼, ¼, ¼). Each run begins with a rough one in PBEsol, which in a charged cell gives a BRMIX warning, as it starts from neutral atoms. Every run is a single point at a structure that r²SCAN relaxed in our DFT code, in a cell that a learned potential had quenched. A defect's structure is a minimum from a search about one site. It needn't be the lowest there, nor its charge the stable one. The cell has one defect for about 100 O, and a uniform background cancels any charge. Its O are matched to the perfect film's by the least movement, which also names any vacant site, and a distance from the defect is from the nearest of that site and its H. The O K edge is the absorption of X-rays by one O's 1s electron, in the dipole approximation, as the mean of three polarisations. The cell is made self-consistent, without spin, with a whole 1s electron or half of one taken from that O and from the cell, in the meta-GGA r²SCAN or LAK. With that density held, the empty levels are found at four special k-points. A line's energy is its level, plus the cost in total energy of the whole hole in the same functional, plus one constant for each method, which puts crystalline ZnO's highest peak at 537.6 eV, the median of seven published spectra, which span 1.1 eV. Lines are Gaussians, 1 eV wide at half height, and there are no vibrations or excitations of a second electron. Everything is for 528 to 548 eV. The edge is where the cross-section first reaches 0.25 Mb, the mean energy is weighted by it, and a peak is a maximum that stands out by 3% of the highest. An initial-state shift is the depth of r²SCAN's 1s level with no hole, less the mean in the perfect cell. For that, the levels of the half of the atoms that lie furthest from the defect are aligned with the perfect cell's. The O is the hydroxyl's, or at a vacancy the one within 4 Å whose level the vacancy changes most, up or down. It's compared with the O at the same site of the perfect film. A film's spectrum would be the mean over all its O. In, Ga and Zn count as bonded to O within 2.65, 2.35 and 2.5 Å, and to H within 2.45, 2.2 and 2.25, and H to O within 1.3.", "film's_making": "The film is modelled by 7 cubic, periodic and stoichiometric cells of 174 atoms, with no surface and no hydrogen of their own. A learned potential cooled each from a melt, at 10 K/ps from 1,900 to 700 K, at no pressure. 1 more of this film's cells was dropped for beginning to crystallise. r²SCAN relaxed the cells to zero pressure, though a cube keeps a shear stress of about 1 GPa, and aged them: it put a vacancy (neutral, and +2) or a proton at each O, or a hydride beside each metal atom, relaxed, undid that and relaxed again, and kept any form that was over 0.04 eV lower with no O–O or metal–metal bond. A wider search can still find lower ones. A sputtered or ALD film isn't made so, and its structure may differ.", "known_errors": "At three sites in r²SCAN with a whole hole, a 3×3×3 mesh in place of the four k-points changed the cross-section by 1% on average, and moved the edge and peaks by at most 0.1 eV, though a faint peak can come or go. No larger cell was tried, and no second code has repeated a spectrum.", "lab_check": "Six measured peaks of crystalline β-Ga₂O₃, In₂O₃ and Mg(OH)₂ were compared with our nearest ones. On the scale that we had fixed beforehand, from the highest peaks of ZnO and MgO, r²SCAN's with a whole hole were 1.0 eV off on average, or 30% of the peaks' spacing, which misses our bar of 15%. That matched different peaks of MgO, so after seeing the spectra we set the scale here on ZnO alone. On it the miss is 0.5 eV (15%) with a whole hole in either functional, which is no fresh test. Half a hole does as well on the oxides, but gives no separate first peak in the hydroxide. The heights weren't checked, and we found no measured spectrum of a film like these or of a defect.", "series": "O K edges: oxygen vacancies in amorphous In–Ga–Zn oxide (In:Ga:Zn = 4:1:1)", "cell": {"name": "cell 7, site 164", "atoms_with_no_defect": "In48 Ga12 Zn12 O102", "side_Å": 13.24, "film's_density_g/cm³": 6.37}, "charge": "0", "metals_about_the_vacant_site_in_the_perfect_film": "In2GaZn", "atoms_within_4_Å_of_the_defect_or_described_below,_by_their_numbers_in_this_cell,_xyz_in_Å": "the vacant site: 0.00 0.00 0.00; Zn 60: -0.17 0.63 1.56; Ga 58: 1.38 -0.96 0.44; In 37: -2.12 -1.07 -0.03; In 8: 1.12 2.01 -0.79; O 148: -2.16 0.81 1.06; O 97: 2.58 0.42 -0.26; O 89: -1.06 -2.01 -1.56; O 160: 0.93 2.17 1.56; O 147: 2.01 -2.20 -0.82; O 92: -0.96 2.80 -1.00; O 78: 1.62 -1.65 2.16; Ga 50: -2.48 2.11 -0.24; O 103: -1.62 -2.42 1.51; O 128: -0.99 0.07 3.33; O 153: -3.07 0.84 -1.50; Zn 69: 0.46 -3.26 -1.35; O 144: 1.32 1.88 -2.90; O 127: 1.52 -0.84 -3.32; In 13: -0.36 -1.98 3.22; In 28: 3.18 -0.63 -2.14; Ga 49: -1.55 -1.66 -3.27; O 111: -1.08 0.02 -3.85", "about_this_form": ["A wider search in r²SCAN has since found a lower form at this site and charge.", "In r²SCAN this form's highest filled level lies 0.3 to 0.7 eV under the conduction edge. ", "The perfect film here is a lower form of the cell, to which the search for this defect led."], "O": "atom 148", "is": "the most changed O within 4 Å", "neighbours_(and_how_many_O_each_metal_has)": "Ga at 1.87 Å (4 O), Ga at 1.98 Å (4 O), Zn at 2.05 Å (3 O), In at 2.18 Å (5 O)", "from_the_defect_Å": 2.54, "in_the_perfect_film": "Ga at 1.86 Å (4 O), Ga at 1.95 Å (4 O), Zn at 2.05 Å (4 O), In at 2.26 Å (6 O)", "moved_from_there_Å": 0.18, "initial-state_shift_in_r²SCAN_eV": 0.89, "of_which_the_change_from_the_perfect_film_eV": 0.37, "absorption_in_the_perfect_film": {"cross-section_in_Mb_at_every_0.5_eV_from_528_eV": {"r²SCAN, whole hole": "0.00 0.00 0.00 0.00 0.00 0.00 0.01 0.02 0.08 0.19 0.32 0.56 0.90 1.13 1.02 0.85 0.77 0.67 0.67 0.74 0.81 0.97 1.23 1.20 0.91 0.67 0.55 0.48 0.43 0.39 0.37 0.38 0.36 0.31 0.28 0.27 0.27 0.26 0.28 0.30 0.29", "r²SCAN, half a hole": "0.00 0.00 0.00 0.00 0.00 0.01 0.02 0.07 0.13 0.20 0.32 0.51 0.73 0.94 1.02 0.97 0.81 0.66 0.70 0.77 0.80 1.01 1.38 1.51 1.26 1.01 0.85 0.73 0.62 0.54 0.53 0.50 0.43 0.39 0.36 0.33 0.31 0.32 0.33 0.32 0.32", "LAK, whole hole": "0.00 0.00 0.00 0.00 0.00 0.00 0.01 0.03 0.09 0.20 0.34 0.58 0.91 1.12 0.96 0.77 0.71 0.65 0.66 0.72 0.79 0.94 1.18 1.15 0.88 0.64 0.52 0.46 0.41 0.38 0.37 0.38 0.35 0.30 0.28 0.27 0.26 0.25 0.27 0.29 0.29"}, "peaks_in_eV_(and_Mb)": {"r²SCAN, whole hole": "534.6 (1.14), 539.2 (1.27)", "r²SCAN, half a hole": "535.0 (1.02), 539.4 (1.52)", "LAK, whole hole": "534.5 (1.12), 539.2 (1.21)"}, "edge_eV": {"r²SCAN, whole hole": 532.74, "r²SCAN, half a hole": 532.76, "LAK, whole hole": 532.69}, "mean_energy_eV": {"r²SCAN, whole hole": 538.79, "r²SCAN, half a hole": 539.2, "LAK, whole hole": 538.78}}, "absorption_with_the_defect": {"cross-section_in_Mb_at_every_0.5_eV_from_528_eV": {"r²SCAN, whole hole": "0.00 0.00 0.00 0.00 0.00 0.00 0.01 0.04 0.14 0.32 0.44 0.51 0.62 0.75 0.89 1.01 1.04 0.93 0.80 0.84 0.91 0.92 1.02 1.05 0.85 0.64 0.50 0.40 0.35 0.32 0.30 0.33 0.35 0.34 0.31 0.29 0.28 0.27 0.27 0.31 0.32", "r²SCAN, half a hole": "0.00 0.00 0.00 0.00 0.00 0.02 0.04 0.10 0.22 0.36 0.48 0.54 0.55 0.61 0.76 0.98 1.09 0.97 0.87 0.91 0.94 1.06 1.32 1.37 1.14 0.90 0.72 0.60 0.49 0.42 0.43 0.46 0.44 0.40 0.36 0.34 0.31 0.31 0.34 0.35 0.34", "LAK, whole hole": "0.00 0.00 0.00 0.00 0.00 0.00 0.01 0.05 0.15 0.33 0.44 0.52 0.62 0.74 0.89 0.98 0.96 0.86 0.78 0.82 0.87 0.87 0.97 1.01 0.81 0.60 0.47 0.39 0.34 0.31 0.30 0.33 0.36 0.34 0.30 0.28 0.27 0.26 0.27 0.30 0.31"}, "peaks_in_eV_(and_Mb)": {"r²SCAN, whole hole": "535.9 (1.04), 539.3 (1.07), 544.1 (0.36)", "r²SCAN, half a hole": "536.0 (1.09), 539.3 (1.39)", "LAK, whole hole": "535.6 (0.98), 539.3 (1.03), 544.1 (0.36)"}, "edge_eV": {"r²SCAN, whole hole": 532.32, "r²SCAN, half a hole": 532.1, "LAK, whole hole": 532.28}, "mean_energy_eV": {"r²SCAN, whole hole": 538.72, "r²SCAN, half a hole": 539.01, "LAK, whole hole": 538.7}}, "change_from_the_perfect_film_eV": {"edge": {"r²SCAN, whole hole": -0.41, "r²SCAN, half a hole": -0.66, "LAK, whole hole": -0.41}, "mean energy": {"r²SCAN, whole hole": -0.07, "r²SCAN, half a hole": -0.19, "LAK, whole hole": -0.08}}, "run_times": ["r²SCAN ground state, with core levels and field gradients, in VASP, 2 runs (173 to 174 atoms): 668 to 695 s each on 16 vCPUs (AMD EPYC, Intel Xeon).", "r²SCAN single point with a core hole, and its absorption at that density, in VASP, 2 runs (173 to 174 atoms): 1,473 to 1,528 s each on 16 vCPUs (AMD EPYC, Intel Xeon).", "r²SCAN single point with half a core hole, and its absorption at that density, in VASP, 2 runs (173 to 174 atoms): 1,483 to 2,258 s each on 16 vCPUs (AMD EPYC, Intel Xeon).", "LAK single point with a core hole, and its absorption at that density, in VASP, 2 runs (173 to 174 atoms): 2,702 to 2,939 s each on 16 vCPUs (AMD EPYC, Intel Xeon).", "LAK ground state, with core levels and field gradients, in VASP, 2 runs (173 to 174 atoms): 864 to 911 s each on 16 vCPUs (AMD EPYC, Intel Xeon)."]}